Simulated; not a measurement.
{"formula": "MoCrAl", "space_group": "I4mm", "property": "relaxed structure and formation energy", "method": {"name": "r²SCAN", "program": "dft", "known_error": "On magnetic metals in our tests, it missed measured formation enthalpies by 0.08 eV per atom and volumes by 2% on average. Its competing phases and elements may have used any of our builds. Put on one zero, their energies agreed within 0.13 meV per atom in nine of ten, but about one magnetic run in fifty ended in another state."}, "notes": ["A learned potential took the relaxation's first steps, and DFT finished it. No distortion of lower symmetry was looked for, except any that an order of spins or orbitals brings, so the crystal may be unstable against one.", "The hull is built from a list of measured and predicted phases of these elements, in the same method. Most of those were relaxed by a learned potential and then loosely by DFT, which in a few left the potential's cell as it was.", "In our tests the cohesive energies of 22 transition metals missed by 0.4 eV per atom on average, and a compound carries its elements' errors in proportion.", "The states at the Fermi level are averaged over about 0.1 eV.", "The formation energy is relative to bcc Mo, antiferromagnetic bcc Cr and fcc Al.", "Our list of phases has no other structure of this formula, so none was compared.", "r²SCAN puts the magnetic metals Cr, Fe and Co too low in energy beside many of their compounds, so one that has been made can seem unstable, most of all where that element is among its competing phases. In our tests, the formation energies of CoSb, Co₂P, Zr₂Co, HfCo₂, FeGe, FeSi and Cr₃Si lay about 0.1 to 0.2 eV per atom above measured ones, but those of Pt's alloys with Cr or Fe (CrPt₃, FePt, FePt₃ and Fe₃Pt) lay about as far below.", "r²SCAN can give a metal moments that are too large, or that the real one lacks, and can choose the wrong order."], "values": {"formation_energy_eV_per_atom": -0.087, "energy_above_hull_meV_per_atom": 135, "cohesive_energy_eV_per_atom": 4.32, "band_gap_eV": 0.0, "states_at_fermi_level_per_eV_per_atom": 0.24, "unenhanced_sommerfeld_coefficient_mJ_per_K2_per_mol_of_atoms": 0.58, "density_g_per_cm3": 6.78, "volume_Å3_per_atom": 14.29, "magnetic_order": "antiferromagnetic", "kind_of_order_is_decided_in_this_method": true, "net_moment_μB_per_formula_unit": 0.0, "dimensions_of_bonding": 3, "is_polar": true, "nearest_neighbours_Å": {"Mo–Cr": 2.55, "Cr–Al": 2.69}, "neighbours": {"Mo": "5 Cr (4 at 2.55 and 1 at 3.13 Å), 5 Al (4 at 2.72 and 1 at 2.83 Å) and 4 Mo at 3.11 Å", "Cr": "5 Mo (4 at 2.55 and 1 at 3.13 Å), 5 Al (4 at 2.69 and 1 at 2.88 Å) and 4 Cr at 3.11 Å", "Al": "5 Cr (4 at 2.69 and 1 at 2.88 Å), 5 Mo (4 at 2.72 and 1 at 2.83 Å) and 4 Al at 3.11 Å"}, "lowest_mixture_of_other_formulas": [{"formula": "Cr4Al", "space_group": "I4/m", "share_of_atoms": 0.417, "formation_energy_eV_per_atom": -0.113, "structure_is_from": "Alexandria"}, {"formula": "Mo3Al", "space_group": "Pm-3n", "share_of_atoms": 0.365, "formation_energy_eV_per_atom": -0.257, "structure_is_from": "the Materials Project"}, {"formula": "Mo3Al8", "space_group": "C2/m", "share_of_atoms": 0.218, "formation_energy_eV_per_atom": -0.372, "structure_is_from": "the Materials Project"}], "energy_above_that_mixture_meV_per_atom": 135}, "structure": {"cell": {"a": 3.114, "c": 8.843}, "sites": [["Mo", "2a", 0, 0, 0], ["Cr", "2a", 0, 0, 0.3541], ["Al", "2a", 0, 0, 0.6799]], "relaxed_in": "r²SCAN", "before_relaxation": {"source": "a calculated one from the Alexandria database", "space_group": "I4mm", "cell": {"a": 3.105, "c": 8.837}, "sites": [["Mo", "2a", 0, 0, 0], ["Cr", "2a", 0, 0, 0.3601], ["Al", "2a", 0, 0, 0.6859]]}}, "notes_on_the_results": {"notes": ["It has no gap, as the valence and conduction bands overlap, by at least 0.62 eV."]}, "run_times": {"relaxation_and_ground_state": ["The learned potential PET-OMat, first guess at the structure, which DFT may not use (3 atoms): 11 s on 4 vCPUs (AMD EPYC).", "r²SCAN single point, 4 runs (3 atoms, spin-polarised): from 17 s (243 k-points) to 25 s (784 k-points, light settings) on 4 vCPUs (Intel Xeon), summing to 89 s.", "r²SCAN relaxation, 2 runs (3 atoms, 864 k-points): 11 s (6 steps) and 22 s (spin-polarised, 8 steps) on 4 vCPUs (Intel Xeon).", "r²SCAN relaxation, 2 runs (spin-polarised): 8 s (6 atoms, 432 k-points, 5 steps) and 18 s (3 atoms, 5,400 k-points, 6 steps) on 16 vCPUs.", "r²SCAN single point, 11 runs: from 5 s (3 atoms, 800 k-points, light settings) to 37 s (6 atoms, 400 k-points, spin-polarised, light settings) on 4 vCPUs (Intel Xeon), summing to 3.6 min.", "r²SCAN single point, 2 runs (12 atoms, 256 k-points, spin-polarised, light settings): 7 to 9 s each on 16 vCPUs (AMD EPYC).", "r²SCAN single point with band energies, 2 runs (6 atoms, 968 k-points, spin-polarised): 10 s (bands at 234 k-points) and 29 s (bands at 722 k-points) on 16 vCPUs.", "r²SCAN single point with band energies, 2 runs (6 atoms, 968 k-points, spin-polarised): 12 s (bands at 27 k-points) and 15 s (bands at 32 k-points) on 4 vCPUs (Intel Xeon).", "Together these used 47 vCPU-minutes."]}}